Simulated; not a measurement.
{"formula": "Cs2NaAsCl6", "space_group": "Fm-3m", "property": "effective masses", "method": {"name": "r²SCAN+rVV10 without spin–orbit coupling or phonons, as the bare bands' conductivity masses, averaged over each edge's carriers at 300 K", "program": "The DFT code and BoltzTraP2 26.3.1", "known_error": "In our tests against HSE06 with spin–orbit coupling, r²SCAN's mean masses were 8% off for the electrons of 12 semiconductors and 13% off for the holes of nine, which were mostly too light."}, "notes": ["The distance to the next band is the least at one k-point, among the states within 0.1 eV of the edge.", "The remaining notes are on the crystal's structure and ground state.", "The gap of a halide in r²SCAN+rVV10 is typically 25 to 35% too narrow, by our tests."], "values": {"electron_mass_mₑ": 0.59, "electron_density_of_states_mass_mₑ": 1.5, "effective_density_of_conduction_states_at_300_K_per_cm3": 4.6e+19, "conduction_bottom_at": "L", "distance_to_the_next_conduction_band_eV": 0.86, "hole_mass_mₑ": 2.7, "hole_density_of_states_mass_mₑ": 8.7, "effective_density_of_valence_states_at_300_K_per_cm3": 6.5e+20, "valence_top_at": "W", "distance_to_the_next_valence_band_eV": 0.7}, "structure": {"cell": {"a": 10.423}, "sites": [["Cs", "8c", 0.25, 0.25, 0.25], ["Na", "4a", 0, 0, 0], ["As", "4b", 0.5, 0.5, 0.5], ["Cl", "24e", 0.2608, 0, 0]], "relaxed_in": "r²SCAN+rVV10", "starting_structure": "a calculated one from the Open Quantum Materials Database"}, "ground_state": {"method": "r²SCAN+rVV10", "program": "dft", "energy_above_hull_meV_per_atom": 11, "magnetic_order": "none"}, "run_times": {"this_property": ["r²SCAN+rVV10 single point with band energies (10 atoms, 3×3×3 k-mesh, bands at 16 k-points): 8 s on 4 vCPUs (Intel Xeon).", "r²SCAN+rVV10 single point with band energies, 4 runs (10 atoms, 3×3×3 k-mesh): from 7 s (bands at 96 k-points) to 8 s (bands at 320 k-points) on 16 vCPUs, summing to 31 s.", "BoltzTraP2, band interpolation and Boltzmann transport (10 atoms, 4 bands, 290 irreducible k-points): 5 s on 4 vCPUs (AMD EPYC).", "Together these used 9.1 vCPU-minutes."]}}